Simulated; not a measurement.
{"material": "amorphous SiO₂/largely crystalline HfO₂ with an oxide layer of 50% Gd and 50% Nb", "family": "dipole layers between amorphous silica and largely crystalline hafnia", "design": {"dopant": "Nb", "codopant": "Gd", "share": 50}, "added_cations_1e14_per_cm2": {"Gd": 3.63, "Nb": 3.63}, "method": "Learned potentials made this structure. NEP89 quenched the two films, and PET-MAD relaxed them, and then, with every mass set to 25 u, melted the middle of the stack at 5000 K, held it at 3200 K for 4.5 ps, cooled it to 1400 K in 9 ps and then to 100 K, and relaxed it. r²SCAN in VASP at 420 eV (PAW, Γ point, dipole correction) then relaxed it for up to 12 steps, towards 0.12 eV/Å. Atoms tagged 0 stayed where the potentials put them, and those tagged 2 moved as one body. A threshold shift is the vacuum step of a blank, which is the same stack with a layer of HfO₂, less this stack's. The learned potential is poor for open 4f shells, so it melted Y in place of Gd, and only the DFT relaxation tells the two apart. There Gd is trivalent, with its 4f electrons held in the core, so their levels are left out of the gap. Our DFT code has no PAW file of Eu, Gd or Yb with 4f in the core, so VASP calculated these cells. The undoped ones are our DFT code's.", "check_against_measurements": "This method missed its check: for six elements, differences between mean shifts were 0.32 V off, where 0.25 was allowed and predicting no change gives 0.44. That supports a large change's direction, and not its size. The other quantities are unchecked. Measured with Gd alone, in other stacks: about −0.35 V from a cap of unknown dose, though +0.11 V without the gate's silicon overlayer (Caraveo-Frescas et al., Applied Physics Letters, 2012). No measured shift was compared for Nb.", "limits": "There is no silicon channel, gate metal or fixed charge, and the layer was put at the interface by hand. The potentials have no explicit long-range electrostatics. PET-MAD's energies favour large dipoles more than r²SCAN's do, so it probably exaggerates differences between layers. The slab's free faces can set its gap. The melt's height is fixed by an assumed volume for each oxide, which the added thickness mostly repeats.", "note": "This is one small glass. Its step scatters from glass to glass by 0.6 to 1.2 V, depending on the layer, so only the mean of many is a prediction. A state's shares are of its weight inside VASP's PAW spheres, and another division would give other shares.", "zero_of_the_shifts": "The blank only adds HfO₂ to HfO₂, which should shift nothing, yet its vacuum step lies 0.26 ± 0.05 V from that of the stack with no layer, for an unknown cause. So the zero of these shifts is unsure by about that much, and those from the blank were mostly more negative than the measured ones. This layer's mean shift is negative from the blank and positive from the stack with no layer, so the calculation doesn't show which way it moves a threshold.", "threshold_shift_of_all_cells_V": {"mean": -0.213, "standard_error": 0.074, "cells": 127, "mean_from_the_stack_with_no_layer": 0.05}, "r2SCAN": {"vacuum_step_hafnia_less_silica_eV": -1.427, "slab_gap_eV": 3.23, "highest_filled_state_shares": {"O": 0.94, "Si": 0.0, "Hf": 0.04, "Nb": 0.0, "Gd": 0.02}, "lowest_empty_state_shares": {"O": 0.16, "Si": 0.0, "Hf": 0.05, "Nb": 0.77, "Gd": 0.02}, "threshold_shift_V": -0.25, "largest_force_left_eV_per_angstrom": 0.388, "dopants": {"Gd": {"effective_coordination_number": 5.67, "oxygen_bond_angstrom": 2.285, "share_of_its_oxygens_on_Si": 0.11, "share_of_its_oxygens_on_Hf": 0.68}, "Nb": {"effective_coordination_number": 4.98, "oxygen_bond_angstrom": 1.964, "share_of_its_oxygens_on_Si": 0.21, "share_of_its_oxygens_on_Hf": 0.53}}, "Si_O_Si_bridges": 45, "oxygens_on_one_Si": 6, "O_O_bonds": 0}, "structure_from_the_learned_potentials": {"cell_angstrom": [10.5, 10.5, 30.0], "elements": "O O O O Si O O Si Si Si O O Si O O O O Si Si O O O O O Si Si O Si O O O O O Si Si Si O Si Si Si Si O O O O O O Si O O O O O O O O O O Si Si Si O O Si O O Si O O O Si O O O Hf O O Hf O O O Hf O O Hf O Hf Hf O O O O Hf Hf Hf O O O Hf Hf O O O O O O O Hf Hf Hf Hf O O Hf Hf O O O O Hf O O Hf Hf O Hf O Hf O O O Hf O O O O O O Hf O O O O O Nb Nb Nb O O Nb Gd O O O O O Gd O O O O Gd O Gd O O O O", "tags": "010010111110011101101110100110101000000001110010011010100001000001101110212112121222212221121112211222222211111112221111121121121212121222221211111111111111111111111111", "positions_angstrom": [[6.782, 2.084, 7.685], [8.842, 8.312, 11.278], [2.41, 1.189, 8.483], [6.141, 0.869, 5.446], [1.104, 6.131, 12.289], [6.708, 7.78, 6.714], [4.547, 7.64, 12.108], [10.438, 2.131, 11.048], [9.896, 5.114, 9.929], [5.939, 8.356, 11.715], [2.656, 3.12, 12.734], [4.824, 8.987, 5.566], [7.979, 6.825, 7.132], [4.997, 2.11, 12.167], [4.695, 6.06, 10.136], [0.358, 6.0, 10.883], [10.348, 5.186, 8.367], [2.35, 0.464, 9.916], [8.154, 7.437, 10.096], [9.706, 1.882, 8.088], [1.354, 1.439, 10.714], [6.869, 7.882, 12.938], [8.438, 5.794, 10.238], [5.014, 4.557, 7.882], [5.175, 0.812, 11.209], [10.426, 5.354, 6.752], [1.465, 5.712, 6.3], [1.172, 3.332, 13.428], [2.018, 9.405, 9.587], [2.702, 5.34, 8.578], [10.062, 3.565, 10.39], [10.083, 3.88, 6.195], [0.056, 2.431, 12.651], [9.359, 0.531, 8.922], [7.016, 2.098, 6.072], [4.957, 0.007, 6.174], [5.346, 5.989, 5.624], [6.513, 0.741, 8.542], [1.21, 9.049, 8.206], [5.143, 7.518, 6.234], [9.977, 2.309, 6.541], [6.559, 7.888, 10.287], [10.055, 9.827, 13.047], [0.768, 4.903, 13.332], [9.336, 6.486, 6.256], [7.905, 10.429, 8.561], [3.754, 0.424, 10.64], [2.366, 6.455, 7.451], [0.948, 1.643, 6.206], [5.788, 9.978, 11.895], [6.146, 1.235, 10.01], [7.331, 5.355, 7.321], [0.871, 7.528, 13.042], [8.602, 1.874, 5.732], [3.872, 3.639, 10.265], [1.222, 7.476, 7.996], [6.362, 3.542, 5.672], [3.753, 7.246, 7.097], [2.174, 0.802, 6.886], [4.199, 6.139, 11.683], [5.979, 4.816, 6.602], [10.334, 9.829, 8.481], [5.356, 10.391, 7.771], [4.13, 4.898, 9.199], [1.809, 9.721, 6.858], [2.634, 5.987, 11.871], [4.047, 3.41, 11.897], [3.577, 0.885, 6.066], [9.369, 1.034, 10.481], [4.765, 4.787, 12.435], [0.971, 9.103, 13.428], [8.545, 7.534, 8.452], [7.726, 5.642, 22.728], [7.783, 1.601, 19.003], [2.474, 6.762, 23.025], [2.497, 7.078, 20.968], [3.945, 9.601, 15.73], [9.476, 1.51, 23.026], [7.5, 9.604, 18.672], [7.724, 8.169, 22.536], [9.471, 9.442, 17.114], [4.224, 4.178, 24.125], [4.216, 2.921, 22.542], [5.974, 8.134, 24.488], [2.474, 1.513, 23.026], [9.583, 6.508, 17.14], [5.976, 6.76, 23.02], [4.223, 9.427, 24.122], [2.477, 5.328, 24.554], [9.542, 4.314, 20.59], [5.932, 9.531, 20.634], [0.721, 8.168, 22.538], [7.781, 8.45, 20.424], [2.459, 0.428, 19.179], [4.262, 3.141, 20.431], [5.977, 5.326, 24.548], [0.722, 2.919, 22.543], [4.218, 1.642, 18.954], [6.056, 0.476, 19.183], [5.975, 1.51, 23.024], [9.475, 2.883, 24.496], [2.472, 8.135, 24.494], [5.974, 0.074, 24.551], [2.475, 0.076, 24.552], [4.224, 0.396, 22.732], [7.724, 2.918, 22.54], [5.964, 4.267, 20.684], [9.458, 5.72, 19.014], [7.805, 3.107, 20.406], [0.614, 3.03, 20.433], [4.196, 8.287, 20.487], [4.106, 6.871, 18.973], [5.958, 6.988, 20.838], [0.724, 9.424, 24.123], [7.725, 9.423, 24.121], [9.475, 0.073, 24.553], [2.84, 7.152, 16.79], [2.579, 9.581, 20.655], [7.75, 7.015, 18.992], [9.372, 0.258, 18.55], [9.55, 7.036, 20.781], [7.725, 0.394, 22.734], [2.581, 5.435, 18.519], [6.047, 5.701, 19.183], [9.474, 8.132, 24.491], [0.855, 8.234, 20.374], [2.455, 4.228, 20.142], [7.726, 4.176, 24.121], [4.567, 4.3, 18.57], [9.474, 5.326, 24.55], [2.502, 4.124, 16.996], [0.725, 4.175, 24.127], [2.459, 1.762, 20.852], [5.974, 2.886, 24.492], [2.179, 10.018, 12.917], [0.725, 0.392, 22.733], [0.727, 5.64, 22.734], [2.473, 2.885, 24.498], [9.477, 6.759, 23.021], [4.216, 8.171, 22.538], [9.491, 1.824, 20.928], [4.224, 5.644, 22.733], [0.362, 4.047, 18.387], [9.815, 1.783, 16.893], [0.858, 2.685, 17.035], [5.702, 0.115, 15.457], [4.448, 8.05, 17.128], [1.137, 9.235, 15.066], [4.485, 1.555, 14.986], [8.358, 9.022, 13.328], [2.501, 0.529, 14.766], [2.354, 1.386, 17.043], [6.091, 8.907, 16.26], [7.194, 10.395, 14.266], [7.708, 4.506, 18.819], [5.962, 1.755, 20.837], [7.912, 7.904, 16.867], [9.567, 9.526, 20.215], [1.178, 9.412, 18.586], [1.242, 2.71, 14.958], [4.288, 9.447, 18.558], [0.682, 8.062, 16.83], [0.716, 1.556, 18.949], [4.225, 2.705, 16.963], [5.973, 1.048, 17.053], [8.801, 8.042, 14.741], [5.788, 6.671, 17.199], [0.948, 6.692, 18.923]]}, "structure_after_r2SCAN": {"cell_angstrom": [10.5, 10.5, 30.0], "elements": "O O O O Si O O Si Si Si O O Si O O O O Si Si O O O O O Si Si O Si O O O O O Si Si Si O Si Si Si Si O O O O O O Si O O O O O O O O O O Si Si Si O O Si O O Si O O O Si O O O Hf O O Hf O O O Hf O O Hf O Hf Hf O O O O Hf Hf Hf O O O Hf Hf O O O O O O O Hf Hf Hf Hf O O Hf Hf O O O O Hf O O Hf Hf O Hf O Hf O O O Hf O O O O O O Hf O O O O O Nb Nb Nb O O Nb Gd O O O O O Gd O O O O Gd O Gd O O O O", "tags": "010010111110011101101110100110101000000001110010011010100001000001101110212112121222212221121112211222222211111112221111121121121212121222221211111111111111111111111111", "positions_angstrom": [[6.782, 2.084, 7.685], [9.187, 8.287, 11.114], [2.41, 1.189, 8.483], [6.141, 0.869, 5.446], [1.408, 6.14, 12.17], [6.708, 7.78, 6.714], [4.934, 7.386, 12.351], [10.566, 2.1, 11.075], [10.033, 5.081, 9.945], [6.184, 8.324, 11.915], [2.774, 3.141, 12.575], [4.824, 8.987, 5.566], [7.979, 6.825, 7.132], [4.944, 1.936, 12.139], [4.849, 6.025, 10.095], [0.562, 5.981, 10.825], [10.348, 5.186, 8.367], [2.428, 0.42, 9.892], [8.299, 7.396, 10.079], [9.706, 1.882, 8.088], [1.483, 1.38, 10.769], [7.275, 8.141, 13.056], [8.588, 5.78, 10.296], [5.014, 4.557, 7.882], [5.237, 0.686, 11.149], [10.426, 5.354, 6.752], [1.465, 5.712, 6.3], [1.368, 3.408, 13.342], [2.035, 9.375, 9.584], [2.702, 5.34, 8.578], [10.215, 3.534, 10.388], [10.083, 3.88, 6.195], [0.202, 2.491, 12.667], [9.359, 0.531, 8.922], [7.016, 2.098, 6.072], [4.957, 0.007, 6.174], [5.346, 5.989, 5.624], [6.513, 0.741, 8.542], [1.21, 9.049, 8.206], [5.143, 7.518, 6.234], [9.977, 2.309, 6.541], [6.77, 7.867, 10.463], [10.744, 9.934, 12.794], [0.982, 4.99, 13.271], [9.336, 6.486, 6.256], [7.905, 10.429, 8.561], [3.953, 0.385, 10.294], [2.366, 6.455, 7.451], [0.948, 1.643, 6.206], [5.746, 9.904, 11.98], [6.323, 1.17, 10.075], [7.331, 5.355, 7.321], [1.437, 7.615, 12.779], [8.602, 1.874, 5.732], [3.969, 3.584, 10.184], [1.222, 7.476, 7.996], [6.362, 3.542, 5.672], [3.753, 7.246, 7.097], [2.174, 0.802, 6.886], [4.49, 6.012, 11.679], [5.979, 4.816, 6.602], [10.334, 9.829, 8.481], [5.356, 10.391, 7.771], [4.13, 4.898, 9.199], [1.809, 9.721, 6.858], [2.915, 5.816, 11.753], [4.173, 3.331, 11.789], [3.577, 0.885, 6.066], [9.47, 1.018, 10.497], [5.034, 4.612, 12.35], [1.647, 9.185, 13.158], [8.545, 7.534, 8.452], [8.839, 5.742, 22.4], [8.831, 1.655, 18.739], [3.587, 6.861, 22.697], [3.619, 7.15, 20.641], [4.906, 9.605, 15.38], [10.589, 1.609, 22.698], [8.561, 9.672, 18.379], [8.837, 8.268, 22.208], [10.567, 9.397, 16.889], [5.337, 4.277, 23.797], [5.329, 3.021, 22.214], [7.088, 8.234, 24.16], [3.587, 1.612, 22.698], [10.675, 6.481, 16.851], [7.089, 6.86, 22.692], [5.336, 9.526, 23.795], [3.59, 5.427, 24.227], [10.621, 4.378, 20.338], [7.027, 9.617, 20.325], [1.834, 8.267, 22.211], [8.874, 8.517, 20.11], [3.546, 0.466, 18.874], [5.33, 3.21, 20.118], [7.09, 5.426, 24.22], [1.835, 3.018, 22.216], [5.263, 1.724, 18.639], [7.115, 0.557, 18.871], [7.088, 1.61, 22.697], [10.588, 2.982, 24.168], [3.585, 8.234, 24.166], [7.087, 0.174, 24.223], [3.588, 0.176, 24.224], [5.337, 0.495, 22.404], [8.837, 3.018, 22.212], [7.045, 4.336, 20.374], [10.543, 5.765, 18.754], [8.889, 3.185, 20.104], [1.69, 3.074, 20.13], [5.301, 8.401, 20.184], [5.225, 6.984, 18.684], [7.062, 7.078, 20.531], [1.837, 9.523, 23.795], [8.838, 9.522, 23.793], [10.588, 0.172, 24.225], [3.945, 7.089, 16.472], [3.68, 9.665, 20.371], [8.852, 7.064, 18.718], [10.384, 0.283, 18.258], [10.662, 7.103, 20.485], [8.838, 0.493, 22.406], [3.717, 5.527, 18.242], [7.15, 5.767, 18.904], [10.587, 8.231, 24.163], [1.965, 8.274, 20.054], [3.513, 4.278, 19.818], [8.839, 4.276, 23.793], [5.63, 4.414, 18.286], [10.587, 5.425, 24.222], [3.465, 4.16, 16.806], [1.838, 4.274, 23.8], [3.566, 1.839, 20.546], [7.087, 2.985, 24.165], [2.867, 10.031, 12.559], [1.838, 0.491, 22.405], [1.84, 5.74, 22.406], [3.586, 2.985, 24.17], [10.59, 6.859, 22.693], [5.329, 8.27, 22.21], [10.572, 1.886, 20.612], [5.337, 5.744, 22.405], [1.263, 3.999, 18.158], [10.74, 1.683, 16.704], [1.774, 2.685, 16.802], [6.663, 0.18, 15.139], [5.519, 8.09, 16.837], [2.005, 9.299, 14.761], [5.434, 1.626, 14.706], [9.053, 9.019, 13.024], [3.452, 0.547, 14.394], [3.34, 1.427, 16.68], [7.123, 8.994, 16.009], [8.089, 10.582, 13.874], [8.797, 4.571, 18.542], [7.018, 1.837, 20.522], [8.968, 7.895, 16.554], [10.672, 9.556, 19.906], [2.372, 9.373, 18.284], [1.722, 2.906, 14.842], [5.363, 9.546, 18.26], [1.78, 8.033, 16.542], [1.798, 1.534, 18.697], [5.231, 2.794, 16.631], [6.996, 1.11, 16.752], [9.588, 7.967, 14.378], [6.884, 6.696, 16.915], [2.036, 6.683, 18.647]]}, "run_times": ["melt and quench of 2 cells with the learned potential PET-MAD, 64 runs (168 atoms): 2,176 to 6,065 s each on 4 vCPUs (AMD EPYC, Intel Xeon).", "r²SCAN relaxation in VASP, 128 runs (168 atoms): 936 to 8,833 s each on 16 vCPUs (AMD EPYC, Intel Xeon).", "HSE06 single point in VASP, 4 runs (168 atoms): 1,689 to 2,091 s each on 16 vCPUs (AMD EPYC)."]}